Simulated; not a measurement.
{"step": "CH3NCH* → CH3N* + CH*", "face": "CoSi₂(110)", "about": "Part of a network of reactions for the thermal atomic layer deposition of CoSi2 on itself. The slab was cut from the crystal at rev-vdW-DF2's lattice (a = 5.349 Å), and is 7.6 Å thick, with its lowest 60% of atoms held and Co and Si outermost. In rev-vdW-DF2 its surface energy is 16% above that of the lowest face that was tried, (111), at chemical potentials midway between those of the film's equilibria with its two neighbouring solids. In rev-vdW-DF2's tests of this slab with Cl, CO and an adatom, a finer k-mesh than the energies' moved an energy of adsorption by up to 0.03 eV (1.8%), a wider cell (where the site was the same) by 0.02 eV (1.3%), and more held layers by 0.03 eV (1.8%), where the percentages are of those energies' mean size.", "method": "Plane-wave PAW DFT in our DFT code. rev-vdW-DF2 made the structures and vibrations, from starts that learned potentials proposed, and r²SCAN+rVV10, optB88-vdW and RPBE are single points on those structures. optB88-vdW is close kin to rev-vdW-DF2, so their agreement shows little, and RPBE has no dispersion, so it binds large fragments too weakly. A star marks what is adsorbed. Each fragment is alone in its cell on a clean face, where a film that grows is crowded and rough. Energies are electronic, with no zero-point energy unless they say so. The slab is Co30Si60, with its lowest 54 atoms held, in a cell of 1.21 nm² by 25 Å, with a dipole correction. Its k-mesh is 2×2 shifted for structures and 3×3 shifted for energies, which are extrapolated from a Gaussian smearing of 0.2 eV. Each energy had a search for lower electronic states. rev-vdW-DF2's also tested for a magnet, and the other methods have spin only where it found one. Wavenumbers are with the slab held still, so by the reduced mass the stretch of a bond to one of its atoms is too low, by up to about half where that atom is much the lighter. Reactants and products are each at their lowest found, and apart, from runs that aren't among those timed here. Atoms count as bonded within 1.22 times the sum of their covalent radii plus 0.1 Å, and hollows of different stacking aren't told apart.", "search": "The learned potential PET-MAD began 18 scans and 40 guesses with the bonds half made, and refined the lowest, which it also tried at 24 other places. Another learned potential climbed from 32 copies of the lowest tops. DFT tried 1 of the lowest paths, and a lower one may exist. Moves between sites and conformers are taken to be faster than the step. One calculator jumped between all these structures, which is the likely cause of any warning on its trajectory's energy.", "known_errors": ["Against 15 barriers of small molecules on Ru, Rh, Ir and NiAl, derived from measurements (three are those of functionals that match molecular beams, one of them RPBE), the mean absolute error was 0.41 eV (46% of the mean size) in rev-vdW-DF2, 0.50 (55%) in r²SCAN+rVV10, 0.35 (39%) in optB88-vdW and 0.16 (18%) in RPBE. On average rev-vdW-DF2 put the 7 from the gas 0.56 eV (77%) too low, the 5 splittings on the surface 0.29 eV (31%) too low and the 3 recombinations 0.28 eV (22%) too high. In rev-vdW-DF2, 29 differences between them of over 0.2 eV (0.87 on average) were 58% off, and 86% had the right sign. So rev-vdW-DF2 missed our pass mark (0.2 eV and 25%, with differences under 50% off and 85% right in sign). RPBE met it. Trends between faces are barely tested. No measured case had a halogen, a precursor or a large ligand, or was on Mo or a silicide.", "A random 162 steps were searched again on PET-MAD alone, about three times as hard and from another seed. In rev-vdW-DF2 its top was over 0.1 eV lower (about 14% of a typical barrier) in 24, and that much higher in 11. Only 10 of the lower ones were converged saddles that lead to the products, and those were at most 0.5 eV lower.", "As a test of the program alone, VASP made r²SCAN+rVV10 single points on the same structures for 1099 steps of smaller fragments without spin. Its barriers differed from our DFT code's by a mean 0.004 eV (0.6% of their mean size), and by at most 0.03."], "outcome": "The top is a saddle that was converged on DFT's forces, with a negative curvature along its mode. DFT relaxations from its two sides gave the structures before and after it. Those could stop at 0.05 eV/Å, so either may be a shelf and no true minimum.", "top_above_the_reactants_eV": {"rev-vdW-DF2": 1.0, "r²SCAN+rVV10": 1.02, "optB88-vdW": 1.04, "RPBE": 1.14, "range": "0.14 eV, 13% of their mean size (0.04 eV without RPBE)"}, "reaction_energy_eV": {"rev-vdW-DF2": -0.47, "r²SCAN+rVV10": -0.7, "optB88-vdW": -0.44, "RPBE": -0.46, "range": "0.26 eV, 50% of their mean size (0.26 eV without RPBE)", "signs": "agree"}, "rates": {"about": "By transition-state theory, at kT/h over the highest in free energy of the top and the two sides, with no tunnelling, diffusion or count of equivalent paths. Where two fragments meet, a constant is per site, and is to be multiplied by both coverages. The adsorbate's atoms vibrate harmonically on a rigid slab, with imaginary modes and those under 50 cm⁻¹ raised to that, which understates the entropy of what is loosely bound.", "°C": [200, 300, 400], "forward": {"rev-vdW-DF2_zero_point_change_to_the_top_eV": -0.09, "rev-vdW-DF2_prefactor_over_the_top_at_300_°C_per_s": "1.6e+12", "log10_rate_constant_per_s": {"rev-vdW-DF2": [2.4, 4.2, 5.4], "r²SCAN+rVV10": [2.2, 4.0, 5.2], "optB88-vdW": [1.9, 3.8, 5.1], "RPBE": [0.9, 2.9, 4.3], "range": [1.5, 1.3, 1.1], "range_without_RPBE": [0.5, 0.4, 0.3]}}, "backward": {"rev-vdW-DF2_zero_point_change_to_the_top_eV": -0.03, "rev-vdW-DF2_prefactor_over_the_top_at_300_°C_per_s": "1.3e+12", "log10_rate_constant_per_s": {"rev-vdW-DF2": [-3.3, -0.6, 1.3], "r²SCAN+rVV10": [-6.0, -2.8, -0.6], "optB88-vdW": [-3.4, -0.7, 1.2], "RPBE": [-4.7, -1.7, 0.4], "range": [2.7, 2.2, 1.9], "range_without_RPBE": [2.7, 2.2, 1.9]}}}, "in_rev-vdW-DF2": {"apart": {"CH3NCH*": "C to 1 Si; N to 1 Si", "CH3N*": "N to 2 Si", "CH*": "C to 2 Co and 2 Si"}, "along_the_path": {"before": {"eV_against_the_top_on_the_structures_mesh": -0.48, "parting_C1–N3_Å": 1.5, "bonded": "C to 1 Co and 1 Si; N to 2 Si"}, "top": {"eV_against_the_top_on_the_structures_mesh": 0.0, "parting_C1–N3_Å": 2.08, "bonded": "C to 1 Co and 1 Si; N to 2 Si"}, "after": {"eV_against_the_top_on_the_structures_mesh": -0.5, "parting_C1–N3_Å": 3.12, "bonded": "C to 1 Co and 1 Si; N to 2 Si"}}, "at_the_top": {"bonds_to_the_slab_Å": {"C1–Co(s)": [1.85], "C1–Si(s)": [1.91], "N3–Si(s)": [1.82, 1.85]}, "own_bonds_Å": {"C1–H2": 1.09, "N3–C4": 1.47, "C4–H5": 1.1, "C4–H6": 1.1, "C4–H7": 1.1}, "bader_charge_e": -1.98, "bader_charges_e": {"C1": -0.85, "H2": 0.08, "N3": -1.59, "C4": 0.32, "H5": 0.03, "H6": 0.02, "H7": 0.02}, "work_function_eV": {"clean": 5.09, "with_it": 4.6}, "d_band_centre_of_the_bonded_atoms_when_clean_eV": -1.17, "largest_move_of_a_slab_atom_Å": 0.23, "wavenumbers_cm-1": "324i 137 174 214 288 366 451 518 580 677 954 1033 1096 1115 1386 1430 1438 2917 2984 2997 3050", "structure_Å": "C1 0.00 0.00 1.16; H2 0.05 -0.04 2.26; N3 -0.58 -1.99 1.16; C4 -0.50 -2.42 2.56; H5 -0.48 -3.52 2.62; H6 -1.38 -2.05 3.11; H7 0.41 -2.03 3.03; Co(s) 1.44 0.18 0.01; Si(s) -0.64 1.47 0.13; Si(s) -1.82 -2.74 0.00; Si(s) 0.80 -2.01 -0.03"}}, "run_times": ["a search for a fragment's poses with the learned potential PET-MAD (97 atoms): 592 s on 16 vCPUs (AMD EPYC).", "a search for a step's saddles with the learned potential PET-MAD (97 atoms): 1,200 s on 16 vCPUs (AMD EPYC).", "rev-vdW-DF2 search for a saddle and its ends in our DFT code, with the learned potential PET-MAD choosing the steps (97 atoms): 1,240 s on 16 vCPUs (Intel Xeon).", "rev-vdW-DF2 relaxation of a slab in our DFT code (90 atoms): 25 s on 16 vCPUs (AMD EPYC).", "rev-vdW-DF2 single point on a slab in our DFT code, with a search for lower electronic states, 3 runs (90 to 97 atoms): 59 to 470 s each on 16 vCPUs (AMD EPYC, Intel Xeon).", "r²SCAN+rVV10 single point on a slab in our DFT code, with a search for lower electronic states, 2 runs (90 to 97 atoms): 132 to 240 s each on 16 vCPUs (AMD EPYC).", "optB88-vdW single point on a slab in our DFT code, with a search for lower electronic states, 2 runs (90 to 97 atoms): 66 to 154 s each on 16 vCPUs (AMD EPYC, Intel Xeon).", "RPBE single point on a slab in our DFT code, with a search for lower electronic states, 2 runs (90 to 97 atoms): 37 to 38 s each on 16 vCPUs (AMD EPYC, Intel Xeon).", "searches for saddles and their ends with a learned potential, and not DFT (97 atoms): 28 s on one shared H100.", "rev-vdW-DF2 force constants of an adsorbate by finite differences in our DFT code, 2 runs (97 atoms): 337 to 406 s each on 16 vCPUs (AMD EPYC, Intel Xeon)."]}